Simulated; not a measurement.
{"formula": "VPO4", "space_group": "Cmcm", "property": "phonon spectrum", "method": {"name": "harmonic phonons by finite displacements in r²SCAN+U", "program": "The DFT code for the forces and phonopy 4.13 for the interpolation, with our own scripts for the force constants and sums", "known_error": "In our tests of r²SCAN on magnetic insulators, mostly with a U, the highest optical frequency at Γ, without any longitudinal shift, was typically 1% from the measured one and at worst 35% (17 crystals), and the entropy, which lacks the spins' part, up to 22% too low (4)."}, "notes": ["The force constants are from frozen waves at 12 distinct wavevectors, on a superlattice that is at least 16 Å across.", "The LO–TO splitting is from Born charges and ε∞ found by perturbation theory with PBEsol+U, on the crystal as relaxed in PBEsol+U, with a U of 2.4 eV on V, so the longitudinal modes and the highest frequency are less sure than the rest.", "The optical frequencies at Γ are without the shift of the longitudinal modes.", "The sums over the modes are given whether or not the crystal survives to each temperature, and leave out anharmonicity, thermal expansion and the spins' part.", "An instability between the calculated wavevectors could be missed, as could a weak one to a uniform strain.", "The Debye temperature is that of a Debye spectrum with the same mean frequency, and can lie far from the usual one, which rests on the sound waves.", "The dispersion's lines are in the reciprocal axes of the conventional cell, and run from Γ up to the wave that doubles the primitive cell. A point with * is interpolated, which is least sure for the lowest branches, and can make a real mode imaginary. At ζ = 0 the longitudinal modes have their shift for that direction.", "Wavevectors q are in the reciprocal axes of the conventional cell. After ≡ comes the shortest equivalent one.", "The remaining notes are on the crystal's structure and ground state.", "In our tests on oxides, the gap in r²SCAN with a U missed measured ones by 0.5 eV on average, and was about as often too wide as too narrow.", "r²SCAN+U can choose the wrong magnetic order, or give one to a crystal that really has none."], "values": {"has_imaginary_modes": false, "highest_frequency_cm-1": 1166, "optical_frequencies_at_gamma_cm-1": [196, 205, 211, 213, 215, 255, 275, 280, 283, 297, 330, 339, 413, 435, 436, 464, 468, 480, 509, 545, 547, 550, 558, 665, 680, 872, 917, 934, 950, 1031, 1039, 1049, 1138], "highest_longitudinal_frequency_at_gamma_cm-1": 1165, "frequencies_at_zone_boundary_cm-1": {"q = (1, 0, 0) ≡ (0, 1, 0)": [107, 130, 174, 210, 212, 216, 219, 229, 241, 259, 281, 297, 313, 319, 337, 353, 357, 381, 425, 485, 486, 512, 547, 572, 575, 582, 682, 696, 869, 924, 966, 968, 1023, 1065, 1114, 1153], "q = (0, 0, 1/2)": [108, 108, 130, 130, 151, 151, 213, 213, 277, 277, 304, 304, 330, 330, 352, 352, 463, 463, 473, 473, 506, 506, 544, 544, 554, 554, 689, 689, 895, 895, 941, 941, 1035, 1035, 1144, 1144], "q = (1, 0, 1/2) ≡ (0, 1, 1/2)": [115, 115, 194, 194, 216, 216, 241, 241, 248, 248, 298, 298, 306, 306, 318, 318, 399, 399, 437, 437, 520, 520, 554, 554, 566, 566, 692, 692, 890, 890, 966, 966, 1051, 1051, 1124, 1124], "q = (1/2, 1/2, 0)": [117, 141, 145, 166, 213, 232, 241, 245, 263, 285, 287, 304, 317, 329, 331, 333, 390, 401, 476, 491, 499, 518, 536, 550, 558, 594, 640, 700, 916, 934, 941, 996, 1035, 1060, 1120, 1128], "q = (1/2, 1/2, 1/2)": [149, 149, 158, 158, 219, 219, 252, 252, 265, 265, 296, 296, 316, 316, 336, 336, 386, 386, 488, 488, 507, 507, 547, 547, 558, 558, 684, 684, 924, 924, 974, 974, 1026, 1026, 1129, 1129]}, "dispersion_cm-1": {"(ζ, 0, 0)": {"ζ = 0": [0, 0, 0, 196, 205, 213, 215, 225, 255, 275, 280, 283, 297, 330, 413, 417, 435, 436, 464, 468, 480, 509, 545, 547, 556, 558, 665, 680, 872, 934, 950, 1031, 1039, 1049, 1088, 1138], "ζ = 1/2": [122, 135, 161, 166, 216, 220, 230, 241, 273, 282, 295, 313, 316, 326, 340, 365, 372, 372, 472, 488, 493, 520, 541, 550, 569, 583, 670, 675, 923, 926, 941, 1015, 1016, 1056, 1125, 1125], "ζ = 1": [107, 130, 174, 210, 212, 216, 219, 229, 241, 259, 281, 297, 313, 319, 337, 353, 357, 381, 425, 485, 486, 512, 547, 572, 575, 582, 682, 696, 869, 924, 966, 968, 1023, 1065, 1114, 1153]}, "(0, ζ, 0)": {"ζ = 0": [0, 0, 0, 196, 205, 211, 213, 215, 255, 275, 280, 283, 297, 339, 347, 423, 435, 436, 464, 468, 480, 542, 547, 550, 558, 604, 665, 680, 872, 917, 950, 955, 1039, 1049, 1138, 1165], "ζ = 1/2": [78, 99, 141, 185, 200, 207, 211, 241, 242, 264, 287, 288, 293, 340, 345, 370, 398, 426, 433, 492, 502, 519, 533, 560, 571, 596, 654, 706, 870, 921, 954, 966, 1030, 1059, 1124, 1165], "ζ = 1": [107, 130, 174, 210, 212, 216, 219, 229, 241, 259, 281, 297, 313, 319, 337, 353, 357, 381, 425, 485, 486, 512, 547, 572, 575, 582, 682, 696, 869, 924, 966, 968, 1023, 1065, 1114, 1153]}, "(0, 0, ζ)": {"ζ = 0": [0, 0, 0, 196, 206, 211, 213, 215, 255, 275, 280, 297, 297, 330, 339, 413, 436, 464, 468, 480, 509, 511, 545, 547, 550, 558, 680, 691, 872, 917, 934, 950, 1031, 1039, 1138, 1139], "ζ = 1/4*": [51, 74, 82, 168, 181, 187, 210, 225, 251, 285, 293, 310, 320, 322, 335, 385, 460, 462, 469, 474, 507, 510, 542, 548, 551, 557, 683, 692, 878, 911, 937, 947, 1032, 1037, 1141, 1142], "ζ = 1/2": [108, 108, 130, 130, 151, 151, 213, 213, 277, 277, 304, 304, 330, 330, 352, 352, 463, 463, 473, 473, 506, 506, 544, 544, 554, 554, 689, 689, 895, 895, 941, 941, 1035, 1035, 1144, 1144]}}, "density_of_states": {"bin_width_cm-1": 100, "percent_of_modes": [1, 12, 18, 16, 10, 15, 5, 1, 1, 10, 6, 6]}, "mean_frequency_cm-1": 510, "mean_frequency_by_element_cm-1": {"V": 290, "P": 639, "O": 532}, "debye_temperature_of_the_mean_frequency_K": 977, "widest_gap_cm-1": 162, "branch_groups": [{"branches": 26, "range_cm-1": [0, 604], "kinetic_energy_percent": {"O": 65, "V": 22, "P": 12}}, {"branches": 2, "range_cm-1": [640, 707], "kinetic_energy_percent": {"O": 74, "P": 19}}, {"branches": 6, "range_cm-1": [869, 1065], "kinetic_energy_percent": {"O": 72, "P": 28}}, {"branches": 2, "range_cm-1": [1088, 1166], "kinetic_energy_percent": {"O": 62, "P": 38}}], "zero_point_energy_meV_per_atom": 94.8, "vibrational_free_energy_meV_per_atom": {"50 K": 95, "100 K": 94, "200 K": 89, "298 K": 78, "600 K": 13, "1000 K": -123}, "vibrational_entropy_J_per_K_mol_atoms": {"50 K": 0.4, "100 K": 2.3, "200 K": 8.0, "298 K": 13.5, "600 K": 26.7, "1000 K": 38.3}, "isochoric_heat_capacity_J_per_K_mol_atoms": {"50 K": 1.2, "100 K": 5.0, "200 K": 11.7, "298 K": 15.8, "600 K": 21.5, "1000 K": 23.5}, "isochoric_specific_heat_at_298_K_J_per_g_K": 0.651, "mean_on_site_force_constant_N_per_m": {"V": 315, "P": 969, "O": 351}, "rms_displacement_along_one_axis_at_298_K_Å": {"V": 0.063, "P": 0.059, "O": 0.076}, "rms_displacement_along_one_axis_at_0_K_Å": {"V": 0.038, "P": 0.038, "O": 0.053}, "rms_displacement_by_axis_at_298_K_Å": {"V": {"a": 0.067, "b": 0.062, "c": 0.059}, "P": {"a": 0.056, "b": 0.056, "c": 0.066}, "O": {"a": 0.077, "b": 0.074, "c": 0.077}}}, "structure": {"cell": {"a": 5.25, "b": 7.811, "c": 6.296}, "sites": [["V", "4a", 0, 0, 0], ["P", "4c", 0, 0.3504, 0.25], ["O", "8f", 0, 0.2438, 0.0483], ["O", "8g", 0.2431, 0.4659, 0.25]], "relaxed_in": "r²SCAN+U (U = 1 eV on V)", "starting_structure": "a measured one from the Crystallography Open Database"}, "ground_state": {"method": "r²SCAN+U", "program": "dft", "energy_above_hull_meV_per_atom": 0, "magnetic_order": "antiferromagnetic"}, "notes_on_the_results": {"notes": ["The zone's boundary is listed only where a wave doubles the cell. The softest mode there has 53% of its kinetic energy on V, 31% on O and 17% on P, and moves the atoms mostly along a.", "The forces are those of its calculated antiferromagnetic order at 0 K."]}, "run_times": {"this_property": ["r²SCAN+U single point, 115 runs (spin-polarised): from 17 s (24 atoms, 128 k-points) to 4.2 min (96 atoms, 32 k-points) on 16 vCPUs, summing to 3.1 h.", "PBEsol+U single point, 4 runs (24 atoms, spin-polarised): from 9 s (24 k-points, light settings) to 14 s (36 k-points) on 4 vCPUs (AMD EPYC), summing to 46 s.", "PBEsol+U single point (24 atoms, 144 k-points, spin-polarised): 11 s on 16 vCPUs (AMD EPYC).", "PBEsol+U search for the lowest filling of the orbitals, 2 runs (24 atoms, 12 k-points, spin-polarised, light settings): 6 to 40 s each on 4 vCPUs (AMD EPYC).", "PBEsol+U relaxation (24 atoms, 36 k-points, spin-polarised, 6 steps): 10 s on 16 vCPUs (AMD EPYC).", "PBEsol+U single point with band energies, 3 runs (24 atoms, 144 k-points, spin-polarised): from 10 s (bands at 7 k-points) to 17 s (bands at 73 k-points) on 16 vCPUs (AMD EPYC), summing to 39 s.", "PBEsol+U DFPT permittivity and Born charges with their ground state (24 atoms, 72 k-points, 288-point k-mesh for the field's response in a reduced basis, spin-polarised): 3.5 min on 16 vCPUs (AMD EPYC).", "phonopy, phonon spectrum and thermal properties from given force constants (12 atoms): 4 s on 4 vCPUs (AMD EPYC).", "phonopy, phonon density of states from given force constants (12 atoms): 3 s on 4 vCPUs (AMD EPYC).", "phonopy, phonon dispersion from given force constants (12 atoms): 2 s on 4 vCPUs (AMD EPYC).", "Together these used 51 vCPU-hours."]}}